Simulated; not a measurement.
{"material": "amorphous SiO₂/largely crystalline HfO₂ with an oxide layer of 75% Gd and 25% Li", "family": "dipole layers between amorphous silica and largely crystalline hafnia", "design": {"dopant": "Gd", "codopant": "Li", "share": 25}, "added_cations_1e14_per_cm2": {"Gd": 5.44, "Li": 1.81}, "method": "Learned potentials made this structure. NEP89 quenched the two films, and PET-MAD relaxed them, and then, with every mass set to 25 u, melted the middle of the stack at 5000 K, held it at 3200 K for 4.5 ps, cooled it to 1400 K in 9 ps and then to 100 K, and relaxed it. r²SCAN in VASP at 420 eV (PAW, Γ point, dipole correction) then relaxed it for up to 12 steps, towards 0.12 eV/Å. Atoms tagged 0 stayed where the potentials put them, and those tagged 2 moved as one body. A threshold shift is the vacuum step of a blank, which is the same stack with a layer of HfO₂, less this stack's. The learned potential is poor for open 4f shells, so it melted Y in place of Gd, and only the DFT relaxation tells the two apart. There Gd is trivalent, with its 4f electrons held in the core, so their levels are left out of the gap. Our DFT code has no PAW file of Eu, Gd or Yb with 4f in the core, so VASP calculated these cells. The undoped ones are our DFT code's.", "check_against_measurements": "This method missed its check: for six elements, differences between mean shifts were 0.32 V off, where 0.25 was allowed and predicting no change gives 0.44. That supports a large change's direction, and not its size. The other quantities are unchecked. Measured with Gd alone, in other stacks: about −0.35 V from a cap of unknown dose, though +0.11 V without the gate's silicon overlayer (Caraveo-Frescas et al., Applied Physics Letters, 2012). No measured shift was compared for Li.", "limits": "There is no silicon channel, gate metal or fixed charge, and the layer was put at the interface by hand. The potentials have no explicit long-range electrostatics. PET-MAD's energies favour large dipoles more than r²SCAN's do, so it probably exaggerates differences between layers. The slab's free faces can set its gap. The melt's height is fixed by an assumed volume for each oxide, which the added thickness mostly repeats.", "note": "This is one small glass. Its step scatters from glass to glass by 0.6 to 1.2 V, depending on the layer, so only the mean of many is a prediction. A state's shares are of its weight inside VASP's PAW spheres, and another division would give other shares.", "zero_of_the_shifts": "The blank only adds HfO₂ to HfO₂, which should shift nothing, yet its vacuum step lies 0.26 ± 0.05 V from that of the stack with no layer, for an unknown cause. So the zero of these shifts is unsure by about that much, and those from the blank were mostly more negative than the measured ones.", "threshold_shift_of_all_cells_V": {"mean": -0.629, "standard_error": 0.085, "cells": 126, "mean_from_the_stack_with_no_layer": -0.366}, "r2SCAN": {"vacuum_step_hafnia_less_silica_eV": -0.396, "slab_gap_eV": 4.41, "highest_filled_state_shares": {"O": 0.95, "Si": 0.0, "Hf": 0.05, "Li": 0.0, "Gd": 0.0}, "lowest_empty_state_shares": {"O": 0.29, "Si": 0.09, "Hf": 0.21, "Li": 0.02, "Gd": 0.4}, "threshold_shift_V": -0.378, "largest_force_left_eV_per_angstrom": 0.095, "dopants": {"Gd": {"effective_coordination_number": 4.61, "oxygen_bond_angstrom": 2.243, "share_of_its_oxygens_on_Si": 0.58, "share_of_its_oxygens_on_Hf": 0.5}, "Li": {"effective_coordination_number": 2.66, "oxygen_bond_angstrom": 1.947, "share_of_its_oxygens_on_Si": 0.83, "share_of_its_oxygens_on_Hf": 0.0}}, "Si_O_Si_bridges": 39, "oxygens_on_one_Si": 19, "O_O_bonds": 0}, "structure_from_the_learned_potentials": {"cell_angstrom": [10.5, 10.5, 29.0], "elements": "O O O O O O Si O O O O Si O Si O O O O O O Si Si O O O Si O O Si Si O O Si O O O Si Si O O O Si O Si O Si O O O O O Si Si Si O O Si Si O Si O Si O Si O O O Si O O O Si O O O Hf O O O Hf Hf Hf O O O Hf Hf O O O O O O O O O O O Hf O O Hf O Hf O Hf O O Hf Hf O O Hf O O Hf Hf Hf O O O O O Hf Hf Hf O O O O O O Hf O O O Hf Hf O O Hf Hf O O O O Li Gd Gd Gd O O O O O Gd Gd O Gd Li O O", "tags": "100011010110110101000100011010111101001101001011100110001101101100100010121122221211212212122221111112212112212121122112222121111212211211122212111111111111111111", "positions_angstrom": [[9.937, 8.916, 12.64], [0.661, 9.747, 8.261], [6.392, 0.08, 5.996], [7.056, 6.276, 7.886], [6.452, 10.102, 13.574], [6.755, 4.438, 9.928], [3.548, 4.322, 8.508], [4.862, 9.499, 15.727], [1.014, 5.761, 5.638], [10.133, 8.146, 10.059], [3.84, 6.996, 14.378], [2.032, 4.522, 5.937], [3.168, 6.789, 11.807], [6.688, 9.604, 10.044], [0.21, 8.219, 6.143], [8.808, 2.097, 9.52], [8.786, 9.761, 6.986], [2.493, 8.146, 9.664], [6.623, 9.384, 8.41], [3.448, 2.837, 9.155], [7.683, 5.137, 8.816], [2.978, 6.112, 13.336], [4.848, 4.446, 7.538], [6.923, 8.059, 6.06], [3.56, 4.6, 5.285], [10.203, 6.612, 9.604], [3.491, 5.549, 9.568], [0.083, 6.417, 8.049], [1.808, 9.633, 9.41], [8.781, 2.547, 8.01], [5.03, 2.35, 13.838], [3.104, 2.193, 12.129], [6.366, 9.643, 15.123], [0.926, 10.104, 10.723], [0.452, 0.403, 5.882], [0.572, 1.127, 16.412], [10.4, 6.648, 6.439], [6.131, 1.59, 6.563], [1.009, 6.018, 10.399], [5.56, 4.964, 15.381], [1.228, 3.154, 5.488], [1.332, 2.414, 15.634], [7.602, 1.926, 7.122], [0.953, 1.858, 6.449], [8.037, 9.051, 10.79], [5.069, 4.354, 5.932], [8.806, 5.842, 9.82], [5.377, 9.217, 10.857], [7.758, 2.761, 11.804], [2.431, 1.623, 7.058], [10.278, 2.245, 7.503], [4.149, 3.231, 12.782], [8.187, 1.523, 10.867], [3.51, 1.493, 8.25], [5.62, 2.829, 5.611], [5.017, 1.381, 7.717], [5.805, 5.529, 16.92], [6.741, 4.034, 11.521], [8.871, 6.285, 5.953], [2.514, 6.614, 10.316], [9.122, 6.465, 14.859], [7.275, 6.494, 6.294], [5.223, 3.475, 11.579], [9.734, 9.392, 11.093], [2.263, 4.556, 7.549], [8.531, 4.134, 7.878], [6.793, 0.744, 10.468], [10.399, 9.663, 6.815], [6.222, 5.468, 5.539], [3.064, 0.186, 9.06], [9.322, 0.563, 11.497], [7.186, 9.444, 6.875], [8.413, 8.898, 18.221], [3.972, 10.145, 23.703], [3.926, 1.532, 20.072], [9.448, 7.606, 19.504], [9.208, 2.498, 21.701], [7.468, 7.705, 23.657], [7.474, 10.148, 23.706], [5.719, 3.746, 23.285], [5.565, 7.676, 19.598], [7.47, 1.087, 22.18], [7.383, 5.86, 16.736], [7.464, 1.116, 19.974], [3.969, 2.452, 23.652], [8.588, 7.569, 16.542], [3.974, 6.332, 22.179], [9.221, 10.468, 21.892], [0.711, 3.788, 16.29], [3.968, 4.895, 23.711], [0.592, 8.874, 18.922], [2.214, 2.492, 21.7], [0.474, 4.892, 23.715], [9.216, 7.746, 21.7], [5.723, 10.469, 21.888], [7.444, 6.939, 19.957], [8.741, 1.655, 17.732], [2.614, 3.894, 18.483], [4.11, 0.031, 18.706], [5.547, 1.399, 17.863], [2.998, 9.019, 17.79], [5.723, 8.997, 23.278], [5.717, 2.495, 21.697], [1.12, 9.809, 17.147], [7.469, 4.897, 23.715], [9.138, 2.569, 19.567], [5.403, 4.222, 17.754], [0.464, 2.45, 23.656], [9.218, 3.747, 23.29], [7.354, 0.197, 18.158], [5.722, 5.216, 21.895], [3.909, 9.05, 20.068], [7.471, 6.335, 22.185], [0.649, 6.528, 20.055], [3.99, 6.483, 20.023], [2.224, 8.994, 23.278], [0.475, 6.329, 22.183], [3.643, 7.936, 16.121], [7.073, 5.11, 12.67], [2.23, 7.741, 21.693], [7.463, 2.454, 23.658], [3.978, 7.703, 23.651], [9.222, 5.22, 21.903], [2.33, 7.718, 19.46], [3.97, 1.083, 22.178], [1.05, 4.989, 17.878], [2.228, 6.643, 17.632], [7.245, 0.255, 16.002], [0.332, 1.304, 20.112], [0.479, 7.7, 23.65], [0.229, 3.73, 19.234], [2.222, 5.214, 21.893], [9.222, 8.998, 23.283], [7.708, 3.853, 19.64], [7.917, 3.339, 15.097], [0.472, 10.141, 23.708], [7.538, 5.145, 14.649], [1.977, 2.355, 19.546], [3.534, 4.599, 13.302], [2.219, 10.466, 21.889], [0.47, 1.082, 22.182], [2.22, 3.746, 23.285], [9.759, 6.476, 17.866], [5.723, 7.744, 21.693], [2.302, 0.848, 18.212], [1.442, 6.157, 13.698], [3.896, 8.525, 11.76], [4.967, 2.739, 16.007], [5.808, 3.018, 19.531], [4.976, 0.539, 12.263], [1.953, 8.858, 15.497], [5.093, 6.904, 17.437], [9.992, 8.959, 16.064], [0.596, 2.066, 14.19], [7.135, 8.231, 15.26], [0.318, 7.817, 14.266], [9.03, 1.616, 15.557], [5.856, 9.367, 18.531], [1.547, 0.816, 12.564], [7.749, 8.89, 12.792], [3.185, 10.018, 12.651], [2.922, 2.367, 15.68]]}, "structure_after_r2SCAN": {"cell_angstrom": [10.5, 10.5, 29.0], "elements": "O O O O O O Si O O O O Si O Si O O O O O O Si Si O O O Si O O Si Si O O Si O O O Si Si O O O Si O Si O Si O O O O O Si Si Si O O Si Si O Si O Si O Si O O O Si O O O Si O O O Hf O O O Hf Hf Hf O O O Hf Hf O O O O O O O O O O O Hf O O Hf O Hf O Hf O O Hf Hf O O Hf O O Hf Hf Hf O O O O O Hf Hf Hf O O O O O O Hf O O O Hf Hf O O Hf Hf O O O O Li Gd Gd Gd O O O O O Gd Gd O Gd Li O O", "tags": "100011010110110101000100011010111101001101001011100110001101101100100010121122221211212212122221111112212112212121122112222121111212211211122212111111111111111111", "positions_angstrom": [[9.879, 8.916, 12.652], [0.661, 9.747, 8.261], [6.392, 0.08, 5.996], [7.056, 6.276, 7.886], [6.173, 9.804, 13.532], [6.716, 4.432, 9.893], [3.548, 4.322, 8.508], [4.553, 9.15, 15.685], [1.014, 5.761, 5.638], [10.095, 8.127, 10.064], [3.41, 6.673, 14.438], [2.032, 4.522, 5.937], [3.104, 6.657, 11.814], [6.635, 9.492, 10.037], [0.21, 8.219, 6.143], [8.743, 2.064, 9.509], [8.786, 9.761, 6.986], [2.457, 8.136, 9.674], [6.623, 9.384, 8.41], [3.448, 2.837, 9.155], [7.683, 5.137, 8.816], [2.677, 5.874, 13.242], [4.848, 4.446, 7.538], [6.923, 8.059, 6.06], [3.56, 4.6, 5.285], [10.191, 6.596, 9.603], [3.495, 5.574, 9.53], [0.083, 6.417, 8.049], [1.795, 9.633, 9.426], [8.781, 2.547, 8.01], [4.902, 2.209, 13.691], [3.011, 1.991, 11.99], [6.048, 9.324, 15.078], [0.873, 10.092, 10.714], [0.452, 0.403, 5.882], [0.329, 0.924, 16.392], [10.4, 6.648, 6.439], [6.131, 1.59, 6.563], [0.997, 5.982, 10.36], [5.396, 4.708, 15.217], [1.228, 3.154, 5.488], [1.089, 2.197, 15.594], [7.602, 1.926, 7.122], [0.953, 1.858, 6.449], [7.972, 8.946, 10.803], [5.069, 4.354, 5.932], [8.796, 5.827, 9.828], [5.325, 9.028, 10.803], [7.574, 2.677, 11.744], [2.431, 1.623, 7.058], [10.278, 2.245, 7.503], [3.995, 3.091, 12.656], [8.075, 1.463, 10.822], [3.51, 1.493, 8.25], [5.62, 2.829, 5.611], [5.017, 1.381, 7.717], [5.566, 5.262, 16.768], [6.609, 3.991, 11.472], [8.871, 6.285, 5.953], [2.493, 6.599, 10.297], [8.93, 6.246, 14.818], [7.275, 6.494, 6.294], [5.062, 3.519, 11.5], [9.653, 9.355, 11.098], [2.263, 4.556, 7.549], [8.531, 4.134, 7.878], [6.712, 0.633, 10.426], [10.399, 9.663, 6.815], [6.222, 5.468, 5.539], [3.064, 0.186, 9.06], [9.21, 0.504, 11.449], [7.186, 9.444, 6.875], [8.1, 8.567, 18.179], [3.669, 9.771, 23.6], [3.614, 1.173, 20.009], [9.156, 7.273, 19.416], [8.905, 2.124, 21.599], [7.165, 7.331, 23.555], [7.171, 9.773, 23.603], [5.416, 3.372, 23.183], [5.28, 7.336, 19.518], [7.168, 0.713, 22.078], [7.149, 5.611, 16.65], [7.201, 0.738, 19.906], [3.666, 2.078, 23.55], [8.344, 7.34, 16.466], [3.671, 5.958, 22.077], [8.918, 10.094, 21.789], [0.618, 3.604, 16.282], [3.665, 4.521, 23.608], [0.295, 8.551, 18.87], [1.911, 2.118, 21.598], [0.171, 4.518, 23.613], [8.913, 7.372, 21.597], [5.42, 10.095, 21.786], [7.144, 6.582, 19.867], [8.462, 1.266, 17.655], [2.371, 3.64, 18.592], [3.829, -0.295, 18.659], [5.25, 1.084, 17.831], [2.673, 8.731, 17.778], [5.42, 8.623, 23.175], [5.414, 2.121, 21.595], [0.825, 9.58, 17.136], [7.166, 4.523, 23.612], [8.826, 2.191, 19.478], [5.129, 3.947, 17.576], [0.161, 2.076, 23.553], [8.915, 3.373, 23.187], [7.04, -0.128, 18.099], [5.42, 4.842, 21.793], [3.619, 8.718, 20.016], [7.168, 5.961, 22.083], [0.37, 6.154, 19.935], [3.698, 6.156, 19.93], [1.922, 8.62, 23.176], [0.172, 5.955, 22.08], [3.311, 7.626, 16.153], [6.979, 5.032, 12.637], [1.927, 7.367, 21.591], [7.16, 2.08, 23.556], [3.675, 7.329, 23.548], [8.919, 4.846, 21.801], [2.044, 7.426, 19.411], [3.668, 0.709, 22.075], [0.819, 4.716, 17.929], [1.985, 6.358, 17.573], [6.871, -0.031, 15.956], [0.036, 0.941, 20.017], [0.176, 7.326, 23.547], [-0.075, 3.332, 19.107], [1.919, 4.84, 21.79], [8.919, 8.624, 23.181], [7.4, 3.472, 19.517], [7.795, 3.067, 15.021], [0.169, 9.767, 23.606], [7.399, 4.878, 14.611], [1.662, 2.021, 19.483], [3.23, 4.362, 13.217], [1.916, 10.092, 21.787], [0.167, 0.708, 22.08], [1.917, 3.372, 23.183], [9.502, 6.216, 17.758], [5.42, 7.37, 21.591], [2.049, 0.566, 18.123], [1.11, 5.927, 13.381], [3.987, 8.294, 11.948], [4.763, 2.411, 15.895], [5.418, 2.785, 19.447], [4.84, 0.392, 12.151], [1.653, 8.638, 15.512], [4.825, 6.609, 17.331], [9.661, 8.836, 16.019], [0.31, 1.875, 14.172], [6.866, 7.937, 15.195], [0.114, 7.602, 14.208], [8.776, 1.218, 15.462], [5.559, 9.039, 18.486], [1.446, 0.64, 12.645], [7.492, 8.618, 12.734], [3.11, 9.807, 12.65], [2.683, 2.045, 15.512]]}, "run_times": ["melt and quench of 2 cells with the learned potential PET-MAD, 64 runs (162 atoms): 2,185 to 7,418 s each on 4 vCPUs (AMD EPYC, Intel Xeon).", "r²SCAN relaxation in VASP, 126 runs (162 atoms): 1,263 to 5,955 s each on 16 vCPUs (AMD EPYC, Intel Xeon).", "HSE06 single point in VASP, 4 runs (162 atoms): 1,555 to 2,656 s each on 16 vCPUs (AMD EPYC)."]}